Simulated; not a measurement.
{"formula": "K2CdSbH", "space_group": "P2_1/m", "property": "Mössbauer parameters", "of": {"nucleus": "121Sb"}, "method": {"name": "r²SCAN+rVV10", "program": "dft", "known_error": "In our tests its isomer shifts missed 16 measured ones by 0.5 mm/s on average, and its quadrupole couplings missed 83 measured ones of various elements, three of them Sb's, by 10% in the median."}, "notes": ["The parameters are for atoms at rest. Velocities are for the γ ray of 37.13 keV. The coupling is eQVzz, for the ground level's tabulated quadrupole moment Q of −543 mb (Stone, IAEA, INDC(NDS)-0833, 2021).", "The isomer shift is against InSb, from the density at the nucleus by a straight line that is fitted to the measured shifts of 16 sites. In our tests that line put InSb itself at +0.47 mm/s, and not at zero. How well it ranks similar crystals hasn't been tested.", "Spin–orbit coupling is left out, which can move the gradients at and beside Sb. In our tests it moved some heavy elements' by next to nothing, and Bi's in Bi₂Se₃ by over half.", "The remaining notes are on the crystal's structure and ground state.", "The gap in r²SCAN+rVV10 is typically 20 to 30% too narrow, by our tests."], "values": {"sites": {"Sb": {"isomer_shift_mm_per_s": 0.98, "quadrupole_coupling_mm_per_s": -4.05, "Vzz_1e21_V_per_m2": 9.24, "asymmetry": 0.78, "Vzz_axis": "along b"}}}, "structure": {"cell": {"a": 7.424, "b": 4.794, "c": 8.306, "beta": 107.92}, "sites": [["K", "2e", 0.1242, 0.25, 0.3682], ["K", "2e", 0.2511, 0.25, 0.9509], ["Cd", "2e", 0.5795, 0.25, 0.6773], ["Sb", "2e", 0.6364, 0.25, 0.3273], ["H", "2e", 0.8307, 0.25, 0.8356]], "relaxed_in": "r²SCAN+rVV10", "starting_structure": "a calculated one from the Alexandria database"}, "ground_state": {"method": "r²SCAN+rVV10", "program": "dft", "energy_above_hull_meV_per_atom": 2, "magnetic_order": "none"}, "notes_on_the_results": {"notes": ["By Löwdin's projections, Sb's valence shell holds 1.77 s and 4.75 p electrons, of which the p orbital along the axis of Vzz holds 1.51 electrons, and the two across it 1.62 each on average. These counts move charge from anions to cations, so they compare only between sites with like neighbours, and to about 0.03 electron. In our tests an imbalance of under 0.2 electron followed the gradient poorly. In a few test crystals an s electron was worth about −19 mm/s of shift, and a p electron +1."]}, "run_times": {"this_property": ["r²SCAN+rVV10 single point with electric field gradients (10 atoms, 140 k-points): 9 s on 16 vCPUs (Intel Xeon).", "r²SCAN+rVV10 single point (10 atoms, 140 k-points): 12 s on 16 vCPUs (Intel Xeon).", "Together these used 5.6 vCPU-minutes."]}}